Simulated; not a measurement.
{"formula": "La3PtIn", "space_group": "C2/m", "property": "relaxed structure and formation energy", "method": {"name": "r²SCAN", "program": "our DFT code", "known_error": "On alloys and other crystals with few anions or none in our tests, it missed measured formation enthalpies by 0.05 eV per atom and volumes by 1.5% on average. Its competing phases and elements may have used any of our builds. Put on one zero, their energies agreed within 0.13 meV per atom in nine of ten, but about one magnetic run in fifty ended in another state."}, "notes": ["The values with spin–orbit coupling rest on a further run, with no atom moved. All the others leave it out. In our tests on six compounds, our DFT code and VASP differed by 0.01 eV per atom on average in the coupling's effect on the formation energy.", "The hull is built from a list of measured and predicted phases of these elements, in the same method. Most of those were relaxed by a learned potential and then loosely by DFT, which in a few left the potential's cell as it was.", "In our tests the cohesive energies of 22 transition metals missed by 0.4 eV per atom on average, and a compound carries its elements' errors in proportion.", "The states at the Fermi level are averaged over about 0.1 eV.", "A label such as La1 counts that element's sites, in the structure's order.", "The formation energy is relative to double hcp La, fcc Pt and tetragonal In.", "Our list of phases has no other structure of this formula, so none was compared."], "structure": {"cell": {"a": 12.726, "b": 5.852, "c": 9.493, "beta": 113.7}, "sites": [["La", "4i", 0.109, 0, 0.2386], ["La", "4i", 0.1599, 0, 0.633], ["La", "4i", 0.3753, 0, 0.1037], ["Pt", "4i", 0.1321, 0, 0.9334], ["In", "4i", 0.3988, 0, 0.546]], "relaxed_in": "r²SCAN", "before_relaxation": {"source": "a calculated one from the Alexandria database", "space_group": "C2/m", "cell": {"a": 12.582, "b": 5.833, "c": 9.481, "beta": 113.09}, "sites": [["La", "4i", 0.118, 0, 0.2509], ["La", "4i", 0.1548, 0, 0.6375], ["La", "4i", 0.376, 0, 0.094], ["Pt", "4i", 0.1269, 0, 0.9376], ["In", "4i", 0.4, 0, 0.5512]]}}, "values": {"formation_energy_eV_per_atom": -0.758, "energy_above_hull_meV_per_atom": 70, "cohesive_energy_eV_per_atom": 4.73, "band_gap_eV": 0.0, "states_at_fermi_level_per_eV_per_atom": 0.82, "unenhanced_sommerfeld_coefficient_mJ_per_K2_per_mol_of_atoms": 1.94, "density_g_per_cm3": 7.46, "volume_Å3_per_atom": 32.36, "magnetic_order": "none", "formation_energy_with_spin_orbit_eV_per_atom": -0.747, "band_gap_with_spin_orbit_eV": 0.0, "states_at_fermi_level_with_spin_orbit_per_eV_per_atom": 0.85, "dimensions_of_bonding": 3, "is_polar": false, "nearest_neighbours_Å": {"La–Pt": 2.84, "In–In": 3.03}, "neighbours": {"La1": "2 Pt at 2.84 and 3.03 Å (87° apart), 7 La (1 at 3.53 and 6 at 3.98 to 4.08 Å) and 3 In (2 at 3.59 and 1 at 3.67 Å)", "La2": "1 Pt at 3.01 Å, 3 In (2 at 3.31 and 1 at 3.45 Å) and 7 La at 3.53 to 4.07 Å", "La3": "3 Pt (1 at 2.86 and 2 at 2.94 Å), 1 In at 3.41 Å and 8 La at 3.99 to 4.20 Å [1 more In at 4.09 Å]", "Pt": "6 La at 2.84 to 3.03 Å [octahedron, angles 84 to 96°]", "In": "1 In at 3.03 Å and 7 La at 3.31 to 3.67 Å"}, "lowest_mixture_of_other_formulas": [{"formula": "La12Pt7In", "space_group": "I4/mcm", "share_of_atoms": 0.571, "formation_energy_eV_per_atom": -1.021, "structure_is_by_analogy": true}, {"formula": "La5In3", "space_group": "I4/mcm", "share_of_atoms": 0.343, "formation_energy_eV_per_atom": -0.547, "structure_is_by_analogy": true}, {"formula": "LaIn", "space_group": "I4/mmm", "share_of_atoms": 0.086, "formation_energy_eV_per_atom": -0.66, "structure_is_from": "our own calculations"}], "energy_above_that_mixture_meV_per_atom": 70}, "notes_on_the_results": {"notes": ["DFT reaches this structure both by itself and after a learned potential has taken the relaxation's first steps. No distortion of lower symmetry was looked for, except any that an order of spins or orbitals brings, so the crystal may be unstable against one.", "No lower state came from starting with parallel or opposed spins."]}, "run_times": {"relaxation_and_ground_state": ["The learned potential PET-MAD, first guess at the structure, which DFT may not use (10 atoms): 9 s on 4 vCPUs (AMD EPYC).", "Our DFT code, r²SCAN single point, 3 runs (10 atoms): from 22 s (100 k-points, light settings) to 46 s (30 k-points, spin-polarised) on 4 vCPUs (Intel Xeon), summing to 1.8 min.", "Our DFT code, r²SCAN single point, 18 runs (10 atoms): from 17 s to 42 s (both of those: 100 k-points, spin-polarised, light settings) on 16 vCPUs (Intel Xeon), summing to 7.4 min.", "Our DFT code, r²SCAN relaxation, 2 runs (10 atoms): 17 s (60 k-points, 6 steps) and 31 s (120 k-points, 7 steps) on 16 vCPUs (Intel Xeon).", "Our DFT code, r²SCAN single point with band energies (10 atoms, 180 k-points, bands at 219 k-points): 53 s on 16 vCPUs (Intel Xeon).", "Our DFT code, r²SCAN single point with density of states (10 atoms, 60 k-points, 480-point k-mesh for the density of states): 25 s on 16 vCPUs (Intel Xeon).", "Our DFT code, r²SCAN+SOC single point with density of states (10 atoms, 60 k-points, 480-point k-mesh for the density of states): 64 s on 16 vCPUs (Intel Xeon).", "Together these used 2.9 vCPU-hours."]}}